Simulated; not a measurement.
{"formula": "Lu2Si2O7", "space_group": "C2/m", "property": "doping limits", "method": {"name": "r²SCAN supercells of the charged native defects, at one k-point, corrected for their size, and set against HSE06's band edges, with the energies of some that come near setting a limit from a larger supercell of 132 atoms", "program": "VASP 6.6.1, with our DFT code for the band edges and the permittivity, and pydefect 0.10.1 for the correction", "known_error": "Where two crystals' limits differed by 0.75 eV or more, the one with the lower value had reached the higher measured carrier density in 26 of 26 p-type pairs, mostly against three oxides, and 36 of 47 n-type ones, and in wide gaps the limits can be too hopeful by 0.7 eV or more."}, "notes": ["The limits are from vacancies of Lu, Si and O; the vacancy of a whole Si₂O₇ ion; interstitial Lu, Si and O; the antisites O on Lu, O on Si, Lu on O, Si on O, Si on Lu and Lu on Si. Net charges are in brackets, with any spin. With its electrons paired, each is taken at its usual charges, or, if it has none, at growing charges of both signs, up to one that is too great for it, and beyond 4 only as far as its ions' full charges lead. Unpaired electrons are tried where one of those states has a level for them. A listed state needn't be the defect's stable one anywhere in the gap, and at a high charge may include carriers that the host traps beside it. No molecular ion was calculated as an interstitial. The supercell has 66 atoms, and its images lie 9.5 Å apart. There, at one mean-value k-point, away from Γ, VASP relaxed 134 defect structures with PBEsol, and then, with r²SCAN, each defect's best at each charge that it held. A relaxation stops, often at its first step in the second functional, once it is predicted to gain under 4 meV more in the first or 8 meV in the second, and that gain is counted. One that runs out of steps may have up to 50 meV left. The size correction (after Kumagai and Oba) uses a static permittivity of 7.8 to 9.3 by axis.", "A limit is the Fermi level at which the first of these native defects costs nothing, and says nothing of whether a dopant dissolves or is shallow.", "The remaining notes are on the crystal's structure and ground state.", "The gap in r²SCAN is typically 20 to 30% too narrow, by our tests."], "caution": "Some of these results are doubtful; see the notes after them.", "structure": {"cell": {"a": 6.758, "b": 8.831, "c": 4.727, "beta": 102.09}, "sites": [["Lu", "4g", 0, 0.3076, 0], ["Si", "4i", 0.22, 0, 0.4113], ["O", "2c", 0, 0, 0.5], ["O", "4i", 0.3846, 0, 0.7153], ["O", "8j", 0.2362, 0.1515, 0.2197]], "relaxed_in": "r²SCAN", "starting_structure": "a measured one from the Crystallography Open Database"}, "values": {"host_band_gap_eV": 6.54, "p_type_limit_above_valence_band_eV": 1.46, "n_type_limit_below_conduction_band_eV": 0.75, "growth_for_these_limits": "the best for each doping"}, "ground_state": {"method": "r²SCAN", "program": "our DFT code", "energy_above_hull_meV_per_atom": 0, "magnetic_order": "none"}, "notes_on_the_results": {"notes": ["Aligned by the mean electrostatic potential, HSE06's valence-band top lies 0.88 eV below r²SCAN's, and its conduction-band bottom 0.34 eV above r²SCAN's, whose gap is 5.31 eV with the supercell's settings. The chemical potentials are bounded by the crystal's competing phases, calculated in our DFT code with r²SCAN at 0 K, and by O₂ at 1000 K and 1 bar, with free energies from CODATA and the NIST-JANAF tables. Any lower form of its own formula is ignored.", "With r²SCAN, VASP also relaxed the defects that come within 0.2 eV of setting a limit in a larger supercell, of 132 atoms whose images lie 12.6 Å apart, and corrected them likewise. That changed their energies by +0.23 eV for the O vacancy (2+) and −0.04 eV for interstitial O (2−). The results include those changes, while the structures and the other defects' energies are the first cell's. The first cell alone gave a p-type limit of 1.57 eV and an n-type limit of 0.73 eV. In our tests, doubling the cell once more moved such defects' pinning levels by 0.03 eV on average, either way, and by 0.16 at most.", "p-type limit: 1.46 eV, counted from the valence-band top into the gap. With the Fermi level there, the O vacancy (2+) costs nothing. This is in the growth that favours p-type doping most, with chemical potentials, counted from the elements at 0 K, of −8.12 eV for Lu, −7.20 eV for Si and −1.10 eV for O, in equilibrium with O₂ gas at 1000 K and 1 bar and solid Lu₆Si₄O₁₇ (structure by analogy).", "In that growth, with the Fermi level at the valence-band top, the formation energies, in the order in which the donors would pin it, are −2.91 eV for the O vacancy (2+), −2.07 eV for interstitial Lu (3+), −3.12 eV for Lu on O (5+), −1.96 eV for Si on O (6+), −1.21 eV for interstitial Si (4+), −1.32 eV for the Si₂O₇ vacancy (6+), −0.12 eV for Si on O (5+, spin 1/2), 0.25 eV for Lu on O (4+, spin 1/2), 1.36 eV for the Si₂O₇ vacancy (5+, spin 1/2), 1.68 eV for Si on O (4+), 2.05 eV for interstitial Si (3+, spin 1/2), 1.59 eV for interstitial Lu (2+, spin 1/2), 3.08 eV for Lu on O (3+), 1.24 eV for Si on Lu (+), 4.78 eV for Si on O (3+, spin 1/2), 5.80 eV for O on Si (2+), 6.63 eV for Lu on O (2+, spin 1/2), 7.73 eV for O on Lu (2+, spin 3/2), 8.50 eV for Si on O (2+), 7.21 eV for O on Si (+, spin 1/2), 8.94 eV for O on Lu (+, spin 1), 11.26 eV for Lu on O (+) and 12.56 eV for Si on O (+, spin 1/2). Around the O vacancy (2+), its 2 nearest Si (at first 1.63 Å away) move about 0.8 Å outwards.", "n-type limit: 0.75 eV, counted from the conduction-band bottom into the gap. With the Fermi level there, interstitial O (2−) costs nothing. This is in the growth that favours n-type doping most, with chemical potentials, counted from the elements at 0 K, of −2.72 eV for Lu, 0.00 eV for Si and −4.70 eV for O, in equilibrium with elemental Si and solid Lu₆Si₄O₁₇ (structure by analogy). The limit depends on how stable solid Lu₆Si₄O₁₇ really is, for which only a predicted structure was used.", "In that growth, with the Fermi level at the conduction-band bottom, the formation energies, in the order in which the acceptors would pin it, are −1.50 eV for interstitial O (2−), −1.14 eV for the Lu vacancy (3−), 1.17 eV for the Si vacancy (4−), 2.30 eV for O on Si (6−), 2.02 eV for Si on O (4−), 2.72 eV for O on Lu (4−, spin 1/2), 1.39 eV for Si on O (2−), 2.20 eV for Si on O (3−, spin 1/2), 4.19 eV for O on Si (5−, spin 1/2), 1.15 eV for Lu on Si (−), 4.02 eV for the Si vacancy (3−, spin 1/2), 5.71 eV for O on Si (4−), 7.82 eV for O on Lu (5−), 3.17 eV for the Lu vacancy (2−, spin 1/2), 5.16 eV for O on Lu (3−), 9.01 eV for Lu on O (4−, spin 1/2), 2.51 eV for interstitial O (−, spin 1/2), 8.16 eV for Lu on O (3−), 8.36 eV for O on Si (3−, spin 1/2), 3.04 eV for Si on O (−, spin 1/2), 7.98 eV for Lu on O (2−, spin 1/2), 8.49 eV for O on Lu (2−, spin 1/2), 11.20 eV for O on Si (2−), 8.15 eV for Lu on O (−), 12.92 eV for O on Lu (−) and 14.88 eV for O on Si (−, spin 1/2). Where a defect costs more at a greater charge, by these energies it never takes that charge with the Fermi level in the gap. For a lower form of Si on O (4−) there is only a rough estimate from PBEsol, by which it would pin the Fermi level later. Interstitial O (2−) has 2 Si at 1.77 to 1.84 Å and 1 Lu at 2.48 Å, and one O atom has moved 1.1 Å away from it.", "HSE06 often falls short in a gap this wide. DD-RSH-CAM, a hybrid whose exact exchange follows the crystal's screening in r²SCAN, puts the band edges 8.6 eV apart, by our DFT code and without spin–orbit coupling. In oxides that is often 0.5 eV or more too wide. With its edges in place of HSE06's, the same defects would give a p-type limit of 2.92 eV and an n-type limit of 1.32 eV. In our tests on four oxides and nitrides, published n-type limits lay within about 0.2 eV of DD-RSH-CAM's, and three p-type ones between the two hybrids'.", "O on Lu (3+), O on Si (4+) and O on Si (3+) are left out, since each doesn't hold that charge here, and takes electrons from the valence band or from distant atoms. Si on O (5−) is left out, since it doesn't hold that charge here, and gives electrons to the conduction band or to distant atoms. Whether a defect holds a charge was tested only in PBEsol or r²SCAN, so a state that is left out might be held with the Fermi level between r²SCAN's band edge and HSE06's. One of the runs for O on Lu (5−) gave no usable energy, so a cheaper form may have been missed. A hole or an electron in a wide orbital that is made of a band's own states is taken to move with that band's edge from r²SCAN to HSE06. The formation energies above include that change, which is 0.88 eV for O on Lu (+, spin 1)."]}, "run_times": {"this_property": ["Our DFT code, r²SCAN single point (11 atoms, 75 k-points): 6 s on 4 vCPUs (Intel Xeon 6975P-C).", "Our DFT code, HSE06 single point with band energies (11 atoms, 36 k-points, bands at 4 k-points): 41 s on 16 vCPUs (AMD EPYC).", "Our DFT code, r²SCAN single point with band energies (11 atoms, 144 k-points, bands at 4 k-points): 12 s on 4 vCPUs (AMD EPYC).", "Our DFT code, r²SCAN DFPT Γ-point phonons, permittivity and Born charges with their ground state (11 atoms, 75 k-points, further k-points of its own for the field's response): 27 s on 16 vCPUs (AMD EPYC).", "pydefect, finite-size charge corrections, 188 runs: 1 to 4 s each on 4 vCPUs, summing to 7.3 min.", "Our DFT code, r²SCAN DFPT permittivity and Born charges with their ground state (11 atoms, 75 k-points, further k-points of its own for the field's response): 10 s on 16 vCPUs (AMD EPYC).", "Our DFT code, RPA@r²SCAN dielectric matrix at one q-point with its ground state (11 atoms, 5 k-points, 1,238 empty bands, 150 eV screening cutoff): 14 s on 16 vCPUs (AMD EPYC).", "Our DFT code, DD-RSH-CAM single point (11 atoms, 36 k-points): 29 s on 16 vCPUs (AMD EPYC).", "Our DFT code, DD-RSH-CAM's screened stand-in single point with band energies (11 atoms, 36 k-points, bands at 4 k-points): 48 s on 16 vCPUs (AMD EPYC).", "Its runs, timed or not, include those on the perfect crystal, and any on an element, but not those behind its hull of competing phases."]}}